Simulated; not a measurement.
{"formula": "Tl2CuAuCl6", "space_group": "I4/mmm", "property": "Bader charges", "method": {"name": "r²SCAN+rVV10, with Bader's analysis of the density", "program": "our DFT code", "known_error": "In our tests on over 100 crystals, our DFT code's and VASP's mean charges of an element differed by 0.01 e in the median, and by about 0.3 e at most, in perchlorates, where our DFT code's match a calculation with all the electrons."}, "notes": ["Sites are numbered by element in the order of the structure's list, and are given only where an element's atoms differ by 0.05 e or more.", "A Bader charge is not an oxidation state: in a salt it's usually smaller, and in an alloy it also counts how the atoms share the space.", "Our own script averages the atoms' charges, and gives any maximum of the density on a bond between two like atoms of a non-metal or metalloid to those atoms.", "The values leave out spin–orbit coupling.", "The remaining notes are on the crystal's structure and ground state.", "r²SCAN binds monovalent Cu in halides too weakly against divalent Cu and the metal, by 0.3 to 0.5 eV for each Cu atom in our tests against measurement. So it makes the real CuCl, CuBr and CuI unstable, and halides with less Cu too stable.", "The ground state's two gaps alone don't show whether spin–orbit coupling has inverted the bands.", "r²SCAN+rVV10 puts Cu's and Ag's filled d levels too high, so such a compound's gap is typically 1 to 2 eV too narrow, and can close."], "values": {"mean_charges_e": {"Tl": 0.81, "Cu": 0.86, "Au": 0.75, "Cl": -0.54}, "charges_of_unlike_sites_e": {"Cl1": -0.62, "Cl2": -0.5}, "mean_basin_volumes_Å3": {"Tl": 31.3, "Cu": 10.8, "Au": 18.2, "Cl": 26.1}}, "structure": {"cell": {"a": 6.913, "c": 10.37}, "sites": [["Tl", "4d", 0, 0.5, 0.25], ["Cu", "2a", 0, 0, 0], ["Au", "2b", 0, 0, 0.5], ["Cl", "4e", 0, 0, 0.2124], ["Cl", "8h", 0.2589, 0.2589, 0]], "relaxed_in": "r²SCAN+rVV10", "starting_structure": "a calculated one from the Alexandria database"}, "ground_state": {"method": "r²SCAN+rVV10", "program": "our DFT code", "energy_above_hull_meV_per_atom": 6, "magnetic_order": "none"}, "run_times": {"this_property": ["Our DFT code, r²SCAN+rVV10 single point with Bader charges (10 atoms, 7×7×7 k-mesh): 39 s on 4 vCPUs (Intel Xeon)."]}}